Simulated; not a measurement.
{"material": "amorphous Hf₉₂La₈ oxide", "family": "amorphous high-κ oxides", "design": {"base": "Hf", "second": "La", "second_percent": 8, "third": null, "third_percent": 0, "fourth": null, "fourth_percent": 0, "nitrogen": 0}, "nominal_atomic_percent": {"Hf": 31.08, "La": 2.7, "O": 66.22}, "method": "One cell of this glass, which learned potentials quenched from the melt and DFT then relaxed. One cell's values scatter about the glass's. Springs kept the hot anions from pairing. So fast a quench leaves more disorder than a real glass has, and the composition may really crystallise or unmix. VASP then calculated the cells in r²SCAN+rVV10 at one k-point, without spin. A cell counts as relaxed if no force is over 0.15 eV/Å. A learned potential proposes how the ions follow a strain or a field, and directions in which it slides are pinned. That can leave one cell's modulus a fifth too high. The moduli are Voigt's averages, an upper bound. Neighbours are counted within 1.32 times the cation's usual distance to its three nearest anions, and their means are over the cations. The mean bond length averages each kind of bond's median. The formation energy is from the elements' crystals and molecules, whose runs had their own cutoff and k-meshes, with no correction. The electrons' responses are plain r²SCAN's. The spectrum is of independent electrons on a finer mesh, with the empty bands raised by HSE06's shift. Tauc's line is fitted where α is 30,000 to 200,000 per cm, and no gap is given where it ends well below the cells' lowest transitions. The index is at 633 nm, from ε∞ in a finite field, with that spectrum's dispersion.", "check_against_measurements": {"summary": "Against measurements on dense films and bulk glasses of oxides and oxynitrides, this method's mean error, and its root-mean-square error in a change, were: density 1% low and 5% (45 cases); Young's modulus 18% low and 21% (29 cases); index 1% high and 3% (34 cases); dielectric constant κ 3% low and 37% (76 cases); Tauc gap 13% low and 23% (31 cases, and 1 with no value). Over amorphous materials of all sorts, they were 1% high and 2% for 50 bond lengths, and 1% high and 13% for 53 coordination numbers. No formation energy or thermal conductivity was compared.", "properties": {"density": {"bar": "met", "least_change_taken_as_resolved": "12%"}, "Young's modulus": {"bar": "missed, with an error in a change of 21% (23% among films), against a bar of 11% and 64% for predicting no change", "least_change_taken_as_resolved": "26%"}, "refractive index": {"bar": "missed, with an error in a change of 4.1% among films, against a bar of 3.5% and 19% for predicting no change", "least_change_taken_as_resolved": "7%"}, "dielectric constant κ": {"bar": "missed, with an error in a change of 37% (45% among films), against a bar of 15% and 90% for predicting no change", "least_change_taken_as_resolved": "57%"}, "Tauc gap": {"bar": "missed, with an error in a change of 23%, against a bar of 9% and 39% for predicting no change", "least_change_taken_as_resolved": "26%"}, "mean bond length": {"bar": "missed, with an error in a change of 2.7% among films, against a bar of 2% and 22% for predicting no change", "least_change_taken_as_resolved": "4%"}, "mean coordination number": {"bar": "missed, with an error in a change of 13% (15% among films), against a bar of 10% and 69% for predicting no change", "least_change_taken_as_resolved": "17%"}}}, "atoms_in_the_cell": {"Hf": 31, "La": 2, "O": 65}, "density_g_per_cm3": 9.42, "youngs_modulus_gpa": 147.355, "mean_coordination": 6.636, "mean_bond_length_angstrom": 2.141, "formation_energy_ev_per_atom": -3.743, "static_dielectric_constant": 19.596, "refractive_index": 2.105, "tauc_gap_ev": 5.295, "bulk_modulus_gpa": 136.124, "shear_modulus_gpa": 55.834, "electronic_dielectric_constant": 4.302, "hse06_gap_between_levels_at_gamma_ev": 5.221, "failures": [], "structure_from_the_learned_potential": {"cubic_cell_side_angstrom": 10.681, "positions_angstrom": {"Hf": [[6.574, 5.53, 2.518], [0.25, 6.825, 8.49], [6.632, 3.763, 5.568], [0.235, 9.362, 0.057], [10.502, 0.141, 5.535], [8.507, 8.726, 3.104], [5.545, 2.827, 10.468], [2.985, 8.635, 6.837], [8.579, 6.789, 0.182], [8.244, 4.098, 8.424], [10.571, 1.69, 2.281], [3.853, 5.164, 4.691], [3.863, 0.885, 5.235], [8.12, 6.76, 5.715], [1.905, 0.705, 8.337], [3.858, 3.24, 7.54], [0.641, 3.863, 7.56], [4.244, 2.87, 2.538], [0.549, 7.078, 5.051], [8.223, 9.124, 8.189], [4.781, 10.501, 9.155], [6.931, 9.678, 0.479], [7.574, 1.305, 2.911], [3.194, 8.302, 10.507], [9.818, 4.818, 3.172], [1.355, 3.02, 4.839], [2.525, 6.69, 2.358], [6.922, 0.802, 6.421], [5.057, 8.524, 4.336], [2.151, 9.928, 3.011], [9.262, 1.591, 10.096]], "La": [[5.67, 6.468, 8.392], [1.683, 4.293, 0.187]], "O": [[3.993, 8.189, 8.599], [7.34, 5.209, 6.857], [1.545, 7.241, 6.846], [9.837, 5.221, 7.661], [0.813, 3.42, 2.92], [7.609, 2.842, 9.967], [2.51, 1.75, 6.484], [3.229, 4.786, 2.697], [8.841, 0.947, 1.332], [5.519, 4.048, 3.836], [3.583, 0.815, 3.128], [4.44, 1.787, 8.88], [1.711, 8.501, 1.35], [0.206, 0.321, 9.491], [9.891, 2.901, 8.665], [5.657, 10.451, 5.127], [1.959, 2.745, 8.72], [0.703, 9.001, 4.281], [5.163, 2.13, 6.29], [6.001, 0.713, 10.535], [1.56, 5.244, 8.733], [4.503, 7.609, 6.016], [5.112, 6.524, 3.673], [4.941, 4.214, 8.997], [3.182, 9.627, 4.964], [7.814, 5.067, 4.326], [3.207, 6.416, 0.448], [7.163, 7.446, 1.788], [2.446, 6.635, 4.439], [2.304, 4.274, 6.288], [7.271, 1.965, 4.755], [0.12, 4.9, 5.029], [9.141, 10.556, 3.881], [9.035, 2.84, 3.066], [10.681, 2.188, 6.129], [0.036, 2.587, 0.518], [9.422, 7.035, 3.983], [1.073, 10.102, 6.929], [8.518, 5.325, 1.697], [7.178, 8.149, 9.815], [7.58, 5.6, 9.577], [3.664, 10.49, 7.364], [3.358, 2.937, 4.423], [6.414, 10.264, 7.944], [4.998, 9.14, 0.139], [7.136, 8.114, 4.522], [0.666, 6.023, 2.41], [9.651, 8.227, 9.306], [5.726, 4.466, 1.134], [8.339, 10.466, 9.778], [9.317, 8.669, 1.196], [7.175, 7.768, 7.167], [10.366, 6.025, 10.354], [9.764, 7.609, 6.548], [8.754, 10.536, 6.671], [6.019, 2.08, 2.004], [3.679, 8.518, 2.754], [4.898, 4.692, 6.37], [1.05, 1.019, 4.06], [0.825, 0.027, 1.603], [7.462, 2.662, 7.186], [6.955, 10.007, 2.497], [3.608, 2.817, 0.675], [1.43, 8.244, 9.459], [2.818, 10.406, 9.873]]}}, "structure_relaxed_by_dft": {"cubic_cell_side_angstrom": 10.649, "positions_angstrom": {"Hf": [[6.566, 5.468, 2.54], [0.262, 6.866, 8.429], [6.601, 3.733, 5.576], [0.217, 9.367, 0.037], [10.479, 0.084, 5.508], [8.448, 8.643, 3.105], [5.519, 2.79, 10.413], [2.969, 8.614, 6.798], [8.575, 6.767, 0.205], [8.18, 4.121, 8.427], [10.534, 1.701, 2.268], [3.827, 5.112, 4.678], [3.887, 0.862, 5.198], [8.127, 6.723, 5.767], [1.911, 0.738, 8.285], [3.821, 3.233, 7.501], [0.553, 3.945, 7.421], [4.243, 2.858, 2.502], [0.575, 7.041, 4.952], [8.222, 9.106, 8.159], [4.756, 10.455, 9.106], [6.939, 9.688, 0.462], [7.552, 1.257, 2.929], [3.178, 8.307, 10.508], [9.743, 4.778, 3.254], [1.371, 2.95, 4.821], [2.538, 6.682, 2.374], [6.917, 0.798, 6.411], [5.054, 8.478, 4.324], [2.143, 9.911, 2.97], [9.251, 1.627, 10.045]], "La": [[5.622, 6.472, 8.374], [1.704, 4.251, 0.067]], "O": [[3.957, 8.187, 8.586], [7.27, 5.189, 6.865], [1.54, 7.21, 6.786], [9.722, 5.315, 7.619], [0.778, 3.438, 2.93], [7.584, 2.848, 9.945], [2.516, 1.728, 6.411], [3.19, 4.763, 2.687], [8.799, 0.968, 1.312], [5.506, 4.018, 3.828], [3.578, 0.797, 3.084], [4.346, 1.767, 8.846], [1.671, 8.475, 1.35], [0.214, 0.36, 9.421], [9.863, 2.98, 8.627], [5.679, 10.414, 5.089], [1.925, 2.79, 8.598], [0.71, 8.975, 4.259], [5.156, 2.116, 6.278], [6.0, 0.727, 10.45], [1.526, 5.26, 8.614], [4.544, 7.619, 6.036], [5.097, 6.49, 3.642], [4.945, 4.187, 8.954], [3.19, 9.581, 4.913], [7.804, 5.012, 4.344], [3.142, 6.393, 0.436], [7.171, 7.374, 1.826], [2.526, 6.661, 4.465], [2.322, 4.247, 6.221], [7.264, 1.959, 4.756], [0.09, 4.794, 5.158], [9.101, 10.494, 3.861], [8.995, 2.809, 3.091], [0.017, 2.109, 6.123], [0.051, 2.587, 0.505], [9.35, 6.982, 4.026], [1.114, 10.048, 6.898], [8.53, 5.277, 1.723], [7.183, 8.147, 9.815], [7.525, 5.604, 9.597], [3.677, 10.459, 7.31], [3.368, 2.896, 4.382], [6.412, 10.22, 7.924], [4.999, 9.126, 0.123], [7.104, 8.054, 4.559], [0.652, 6.146, 2.743], [9.618, 8.196, 9.302], [5.679, 4.405, 1.165], [8.365, 10.454, 9.741], [9.278, 8.658, 1.202], [7.17, 7.731, 7.189], [10.374, 6.015, 10.35], [9.753, 7.686, 6.518], [8.744, 10.514, 6.658], [6.007, 2.029, 1.995], [3.671, 8.484, 2.697], [4.874, 4.68, 6.352], [1.044, 0.991, 4.018], [0.816, 0.046, 1.565], [7.443, 2.648, 7.191], [6.923, 9.94, 2.49], [3.584, 2.791, 0.645], [1.423, 8.243, 9.431], [2.793, 10.373, 9.837]]}}, "run_times": ["melt and quench on the learned potential PET-MAD-S 1.6 (with VASP's single points, to correct its pressure), 4 runs (98 to 101 atoms): 7,021 to 7,591 s each on 4 vCPUs (AMD EPYC).", "r²SCAN+rVV10 relaxation in VASP, 6 runs (98 to 101 atoms): 359 to 3,070 s each on 16 vCPUs (AMD EPYC, Intel Xeon).", "r²SCAN response to a field in VASP, 4 runs (98 to 101 atoms): 1,919 to 3,074 s each on 16 vCPUs (AMD EPYC).", "r²SCAN+rVV10 force constants in VASP, 4 runs (98 to 101 atoms): 711 to 1,307 s each on 16 vCPUs (AMD EPYC, Intel Xeon).", "r²SCAN+rVV10 elastic constants in VASP, 6 runs (98 to 101 atoms): 1,041 to 3,872 s each on 16 vCPUs (AMD EPYC).", "HSE06 levels in VASP, 4 runs (98 to 101 atoms): 255 to 615 s each on 16 vCPUs (AMD EPYC, Intel Xeon).", "r²SCAN optical spectrum in VASP, 4 runs (98 to 101 atoms): 659 to 1,080 s each on 16 vCPUs (AMD EPYC).", "melt and quench on the learned potential PET-MAD-S 1.6, 2 runs (100 atoms): 3,652 to 4,502 s each on 4 vCPUs (Intel Xeon)."]}